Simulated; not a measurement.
{"formula": "Na3Pu2Cl8", "space_group": "C2/m", "property": "relaxed structure and formation energy", "method": {"name": "r²SCAN+rVV10", "program": "dft", "known_error": "On compounds of Pa to Cm in our tests, with or without rVV10, it missed over 50 measured formation enthalpies by 0.07 to 0.08 eV per atom and 147 volumes by 2.2% on average."}, "notes": ["A learned potential took the relaxation's first steps, and DFT finished it. No distortion of lower symmetry was looked for, except any that an order of spins or orbitals brings, so the crystal may be unstable against one.", "The values with spin–orbit coupling rest on a further run, with no atom moved and the spins started along c. All the others leave it out. With Pa to Cm we haven't tested the coupling's effect on the formation energy against measurement, and it can differ much between functionals and between programs.", "The hull is built from a list of measured and predicted phases of these elements, in the same method. Most of those were relaxed by a learned potential and then loosely by DFT, which in a few left the potential's cell as it was.", "In our tests the cohesive energies of Th to Cm missed by up to 1 eV per atom.", "The density takes Pu's mass number as 244.", "A label such as Na1 counts that element's sites, in the structure's order.", "The formation energy is relative to bcc Na, distorted δ-Pu (not its usual form, antiferromagnetic in r²SCAN+rVV10, unlike the real metal) and Cl₂ molecules.", "Our list of phases has no other structure of this formula, so none was compared.", "A partly filled 5f shell has several states in r²SCAN, and a calculation can end in one that is up to 0.1 eV per atom above the lowest, with another gap and another ranking of the magnetic orders. In our tests, r²SCAN put plutonium's dihalides, Pu₂Cl₅ and Pu₂Br₅ 50 to 150 meV per atom below mixtures of the metal and the trihalide. That is doubtful, since a study of the phase diagram of Pu and PuCl₃ found no lower chloride (Los Alamos report LADC-5728).", "The moments on plutonium are the spins alone, without the orbital moment, which opposes the spin and is usually as large or larger. The real moments on plutonium, and their order, may be quite different, or they may vanish. With five 5f electrons plutonium's real moment is about 1 μB at most, and with six it is zero, so a larger spin here doesn't mean a larger real moment.", "Plutonium has no stable isotope, so this crystal is radioactive.", "r²SCAN+rVV10 can choose the wrong magnetic order, or give one to a crystal that really has none."], "caution": "Some of these results are doubtful; see the notes after them.", "structure": {"cell": {"a": 14.262, "b": 8.369, "c": 6.357, "beta": 110.16}, "sites": [["Na", "2a", 0, 0, 0], ["Na", "4h", 0, 0.257, 0.5], ["Pu", "4i", 0.2623, 0, 0.5535], ["Cl", "4i", 0.1147, 0, 0.7414], ["Cl", "4i", 0.3736, 0, 0.2764], ["Cl", "8j", 0.1305, 0.2252, 0.257]], "relaxed_in": "r²SCAN+rVV10", "before_relaxation": {"source": "a calculated one from the Alexandria database", "space_group": "C2/m", "cell": {"a": 14.425, "b": 8.354, "c": 6.842, "beta": 108.03}, "sites": [["Na", "2a", 0, 0, 0], ["Na", "4h", 0, 0.256, 0.5], ["Pu", "4i", 0.2572, 0, 0.5422], ["Cl", "4i", 0.1113, 0, 0.7324], ["Cl", "4i", 0.3761, 0, 0.3008], ["Cl", "8j", 0.1363, 0.2274, 0.2715]]}}, "values": {"formation_energy_eV_per_atom": -2.258, "energy_above_hull_meV_per_atom": 98, "cohesive_energy_eV_per_atom": 3.9, "band_gap_eV": 0.15, "gap_is_direct": false, "least_direct_gap_eV": 0.17, "density_g_per_cm3": 3.92, "volume_Å3_per_atom": 27.39, "magnetic_order": "ferromagnetic", "kind_of_order_is_decided_in_this_method": false, "net_moment_μB_per_formula_unit": 11.0, "formation_energy_with_spin_orbit_eV_per_atom": -2.223, "band_gap_with_spin_orbit_eV": 0.13, "dimensions_of_bonding": 3, "is_polar": false, "nearest_neighbours_Å": {"Na–Cl": 2.69, "Pu–Cl": 2.75}, "neighbours": {"Na1": "6 Cl (2 at 2.69 and 4 at 2.75 Å) [NaCl₆ octahedron, angles 86 to 94°]", "Na2": "6 Cl (2 at 2.76, 2 at 2.81 and 2 at 2.82 Å) [NaCl₆ octahedron, angles 80 to 103°]", "Pu": "6 Cl at 2.75 to 2.86 Å [PuCl₆ octahedron, angles 82 to 111°]", "Cl1": "3 Na (1 at 2.69 and 2 at 2.82 Å) and 1 Pu at 2.76 Å", "Cl2": "1 Pu at 2.75 Å and 2 Na at 2.76 Å", "Cl3": "2 Na at 2.75 and 2.81 Å and 2 Pu at 2.79 and 2.86 Å"}, "shortest_distances_of_other_pairs_Å": {"Na–Na": 3.84}, "lowest_mixture_of_other_formulas": [{"formula": "NaPu2Cl6", "space_group": "P-3", "share_of_atoms": 0.692, "formation_energy_eV_per_atom": -2.449, "structure_is_from": "our own calculations"}, {"formula": "NaCl", "space_group": "Fm-3m", "share_of_atoms": 0.308, "formation_energy_eV_per_atom": -2.147, "structure_is_from": "the Materials Project"}], "energy_above_that_mixture_meV_per_atom": 98}, "notes_on_the_results": {"notes": ["Through its 6 Cl, Na1 shares edges with 4 Na and 2 Pu, and corners with 6 Pu. Through its 6 Cl, Na2 shares edges with 4 Na and 4 Pu. Through its 6 Cl, Pu shares edges with 5 Na and 2 Pu, and corners with 3 Na.", "The magnetic order is undecided, since an order that lay near or below parallel spins in rougher runs has no final run on this structure.", "A distortion to a lower symmetry strains the crystal by up to 0.4% and shifts atoms by up to 0.04 Å, which is averaged out in the structure that is given. Before that averaging, Pu has 6 Cl at 2.75 to 2.87 Å.", "Both edges of the gap belong to the majority spin. The least direct gap within one spin lies at the zone-boundary point k = (0.5, 0.5, 0). r²SCAN puts the filled 5f levels of plutonium too high and the empty ones too low, so the real gap may be much wider than r²SCAN's, as it was by 1.5 to 2 eV in our tests of three dioxides. Here k is in the reciprocal axes of the conventional cell.", "Spin–orbit coupling changes the gap by at most a third, and on average narrows the direct gaps by under a third of the least one, so the bands are taken not to be inverted by it."]}, "run_times": {"relaxation_and_ground_state": ["The learned potential PET-OMat, first guess at the structure, which DFT may not use (13 atoms): 12 s on 4 vCPUs (AMD EPYC).", "r²SCAN+rVV10 single point (13 atoms, 30 k-points, spin-polarised): 56 s on 4 vCPUs (AMD EPYC).", "r²SCAN+rVV10 single point, 31 runs (spin-polarised): from 21 s (13 atoms, 64 k-points, light settings) to 19 min (52 atoms, 64 k-points) on 16 vCPUs, summing to 73 min.", "r²SCAN+rVV10 relaxation, 4 runs (spin-polarised): from 2.0 min (13 atoms, 126 k-points, 2 steps) to 15 min (52 atoms, 20 k-points, 6 steps) on 16 vCPUs (Intel Xeon), summing to 29 min.", "r²SCAN+rVV10 single point with band energies, 3 runs (13 atoms, spin-polarised): from 61 s (36 k-points, bands at 18 k-points) to 5.5 min (120 k-points, bands at 240 k-points) on 16 vCPUs (Intel Xeon), summing to 9.0 min.", "r²SCAN+rVV10+SOC single point with band energies, 2 runs (13 atoms, 36 k-points): 4.5 min (bands at 18 k-points) and 14 min (with a search for the band edges over many further k-points) on 16 vCPUs (Intel Xeon).", "Together these used 35 vCPU-hours."]}}